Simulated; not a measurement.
{"formula": "Cs2PaSe3", "space_group": "Cmcm", "property": "relaxed structure and formation energy", "method": {"name": "r²SCAN+rVV10", "program": "dft", "known_error": "On compounds of Pa to Cm in our tests, with or without rVV10, it missed over 50 measured formation enthalpies by 0.07 to 0.08 eV per atom and 147 volumes by 2.2% on average. Its competing phases and elements may have used any of our builds. Put on one zero, their energies agreed within 0.13 meV per atom in nine of ten, but about one magnetic run in fifty ended in another state."}, "notes": ["A learned potential took the relaxation's first steps, and DFT finished it. No distortion of lower symmetry was looked for, except any that an order of spins or orbitals brings, so the crystal may be unstable against one.", "The values with spin–orbit coupling rest on a further run, with no atom moved and the spins started along c. All the others leave it out. With Pa to Cm we haven't tested the coupling's effect on the formation energy against measurement, and it can differ much between functionals and between programs.", "The hull is built from a list of measured and predicted phases of these elements, in the same method. Most of those were relaxed by a learned potential and then loosely by DFT, which in a few left the potential's cell as it was.", "In our tests the cohesive energies of Th to Cm missed by up to 1 eV per atom.", "A label such as Se1 counts that element's sites, in the structure's order.", "The formation energy is relative to bcc Cs, tetragonal Pa and trigonal Se.", "Few compounds of Pa have been made, so a missing competing phase is likelier than usual.", "A partly filled 5f shell has several states in r²SCAN, and a calculation can end in one that is up to 0.1 eV per atom above the lowest, with another gap and another ranking of the magnetic orders.", "The moments on protactinium are the spins alone, without the orbital moment, which opposes the spin and is usually as large or larger. The real moments on protactinium, and their order, may be quite different, or they may vanish.", "Protactinium has no stable isotope, so this crystal is radioactive.", "With spin–orbit coupling a gap in r²SCAN+rVV10 is usually too narrow, so it needn't be nearer the real one than the gap without.", "r²SCAN+rVV10 can choose the wrong magnetic order, or give one to a crystal that really has none."], "caution": "Some of these results are doubtful; see the notes after them.", "structure": {"cell": {"a": 13.279, "b": 9.668, "c": 7.638}, "sites": [["Cs", "8g", 0.1555, 0.1642, 0.25], ["Pa", "4c", 0, 0.586, 0.25], ["Se", "4c", 0, 0.8603, 0.25], ["Se", "8e", 0.3569, 0, 0]], "relaxed_in": "r²SCAN+rVV10", "before_relaxation": {"source": "a calculated one, made by putting other elements into a structure from the Materials Project or the Crystallography Open Database and relaxing it with the learned potential PET-OMat", "space_group": "Cmcm", "cell": {"a": 13.762, "b": 9.737, "c": 7.697}, "sites": [["Cs", "8g", 0.1573, 0.1578, 0.25], ["Pa", "4c", 0, 0.5844, 0.25], ["Se", "4c", 0, 0.8579, 0.25], ["Se", "8e", 0.3614, 0, 0]]}}, "values": {"formation_energy_eV_per_atom": -1.55, "energy_above_hull_meV_per_atom": 73, "cohesive_energy_eV_per_atom": 4.3, "band_gap_eV": 0.54, "gap_is_direct": true, "least_direct_gap_eV": 0.54, "density_g_per_cm3": 4.97, "volume_Å3_per_atom": 40.86, "magnetic_order": "ferromagnetic", "kind_of_order_is_decided_in_this_method": false, "net_moment_μB_per_formula_unit": 1.0, "formation_energy_with_spin_orbit_eV_per_atom": -1.552, "band_gap_with_spin_orbit_eV": 0.37, "dimensions_of_bonding": 3, "is_polar": false, "nearest_neighbours_Å": {"Pa–Se": 2.65, "Cs–Se": 3.59}, "neighbours": {"Cs": "7 Se (5 at 3.59 to 3.77 and 2 at 4.35 Å) and 1 Cs at 4.13 Å [1 more Se at 4.95 Å]", "Pa": "5 Se (1 at 2.65 and 4 at 2.82 Å) [PaSe₅ square pyramid]", "Se1": "1 Pa at 2.65 Å and 6 Cs (2 at 3.59 and 4 at 4.35 Å)", "Se2": "2 Pa at 2.82 Å (95° apart) and 4 Cs (2 at 3.65 and 2 at 3.77 Å)"}, "lowest_mixture_of_other_formulas": [{"formula": "Cs2Pa2Se5", "space_group": "Cmce", "share_of_atoms": 0.75, "formation_energy_eV_per_atom": -1.666, "structure_is_from": "Alexandria"}, {"formula": "Cs2Se", "space_group": "Pnma", "share_of_atoms": 0.25, "formation_energy_eV_per_atom": -1.319, "structure_is_from": "the Materials Project"}], "energy_above_that_mixture_meV_per_atom": 30}, "notes_on_the_results": {"notes": ["The lowest orders that were compared lie within 1 meV per magnetic atom of each other, so in this method the crystal would order only below about 10 K, if at all, unless other pairs of spins couple more strongly.", "Through its 5 Se, Pa shares edges with 2 Pa. That count leaves out Cs.", "The crystal lies 73 meV per atom above another structure of this formula, one built by analogy with a form of Cs₂ThSe₃, in space group C2/m. That structure has a formation energy of −1.623 eV per atom and 36.6 Å³ per atom, and is listed with 12 atoms in its primitive cell. On its own mesh of k-points, that structure's gap is 0.9 eV in r²SCAN+rVV10 (a full calculation may find another magnetic order, and a gap that differs by about 1 eV).", "The magnetic order is undecided, since the lowest states are too close to rank with confidence.", "The band gap is direct, at the zone-boundary point k = (1, 0, 0). Both edges of the gap belong to the majority spin. The valence bands are as high at the zone-boundary point k = (0.5, 0.5, 0), to within 0.01 eV. r²SCAN puts the filled 5f levels of protactinium too high and the empty ones too low, so the real gap may be much wider than r²SCAN's. Here k is in the reciprocal axes of the conventional cell.", "Spin–orbit coupling changes the gap by at most a third, and on average narrows the direct gaps by under a third of the least one, so the bands are taken not to be inverted by it."]}, "run_times": {"relaxation_and_ground_state": ["The learned potential PET-MAD, first guess at the structure, which DFT may not use (12 atoms): 10 s on 4 vCPUs (AMD EPYC).", "r²SCAN+rVV10 single point, 5 runs (12 atoms): from 15 s (36 k-points, light settings) to 44 s (36 k-points, spin-polarised, light settings) on 4 vCPUs (Intel Xeon), summing to 2.5 min.", "r²SCAN+rVV10 single point, 8 runs (spin-polarised): from 14 s to 27 s (both of those: 24 atoms, 16 k-points, light settings) on 16 vCPUs (Intel Xeon), summing to 2.8 min.", "r²SCAN+rVV10 relaxation, 4 runs (spin-polarised): from 36 s (12 atoms, 105 k-points, 2 steps) to 51 s (24 atoms, 48 k-points, 2 steps) on 16 vCPUs (Intel Xeon), summing to 2.8 min.", "r²SCAN+rVV10 single point with band energies, 3 runs (12 atoms, spin-polarised): from 20 s (36 k-points, bands at 13 k-points) to 34 s (96 k-points, bands at 70 k-points) on 16 vCPUs (Intel Xeon), summing to 84 s.", "r²SCAN+rVV10+SOC single point with band energies, 2 runs (12 atoms, 36 k-points): 41 s (with a search for the band edges over many further k-points) and 46 s (bands at 13 k-points) on 16 vCPUs (Intel Xeon).", "Together these used 2.4 vCPU-hours."]}}